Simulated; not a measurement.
{"formula": "Zr2Pt2GaBi", "space_group": "I-42d", "property": "point defect", "of": {"defect": "Bi vacancy"}, "method": {"name": "HSE06 supercell at one k-point, with the atoms held where r²SCAN left them after a search in PBEsol, and corrected for its size", "program": "VASP 6.6.1, with our DFT code for the band gap and the permittivities, our DFT code for the step to the valence-band top, and pydefect 0.10.1 for the correction", "known_error": "This sort of defect wasn't checked systematically, but donors' levels deeper than 0.1 eV were 0.3 eV from measured ones on average, and anion vacancies' 0.5 eV. Any check of this hybrid's levels against measurement, here or in the notes, used r²SCAN's step from the supercell's highest filled level to the valence-band top. None was repeated with the hybrid's own step, which is used here. That step is calculated in our DFT code, and is taken to be the same in VASP."}, "notes": ["Each charge's spin was chosen at a k-point that splits degenerate levels, and in PBEsol unless another came close there, so a higher one may be the true one.", "The remaining notes are on the crystal's structure and ground state.", "In an intermetallic compound, boride, carbide or silicide of a transition metal, the gap in r²SCAN can be too wide as well as too narrow.", "With spin–orbit coupling a gap in r²SCAN is usually too narrow, so it needn't be nearer the real one than the gap without."], "caution": "Some of these results are doubtful; see the notes after them.", "structure": {"cell": {"a": 6.359, "c": 12.672}, "sites": [["Zr", "8c", 0, 0, 0.2442], ["Pt", "8d", 0.2343, 0.25, 0.125], ["Ga", "4a", 0, 0, 0], ["Bi", "4b", 0, 0, 0.5]], "relaxed_in": "r²SCAN", "starting_structure": "a calculated one from the Open Quantum Materials Database"}, "values": {"host_band_gap_eV": 1.25, "stable_charges": [1, 0, -1, -2, -3], "transition_levels": [{"charges": "+1/0", "above_valence_band_eV": 0.53, "below_conduction_band_eV": 0.72}, {"charges": "0/-1", "above_valence_band_eV": 0.69, "below_conduction_band_eV": 0.56}, {"charges": "-1/-2", "above_valence_band_eV": 0.86, "below_conduction_band_eV": 0.39}, {"charges": "-2/-3", "above_valence_band_eV": 1.15, "below_conduction_band_eV": 0.1}]}, "ground_state": {"method": "r²SCAN", "program": "our DFT code", "energy_above_hull_meV_per_atom": 0, "magnetic_order": "none"}, "notes_on_the_results": {"notes": ["Charges from +3 to −3 were calculated, in a supercell of 60 atoms whose images lie 11.9 Å apart. There, at one mean-value k-point, away from Γ, VASP relaxed 17 defect structures with PBEsol, and then, with r²SCAN, the best at each charge that the defect held. A relaxation stops, often at its first step in the second functional, once it is predicted to gain under 4 meV more in the first or 8 meV in the second, and that gain is counted. One that runs out of steps may have up to 50 meV left. The size correction (after Kumagai and Oba) uses a static permittivity of 22.", "VASP then ran HSE06 on five of the defect's structures and on the perfect cell, with the atoms held. Those are the states that were stable in r²SCAN or might become so, and the hybrid hasn't tested any other charge. The valence-band top is the perfect cell's highest level, moved by HSE06's own step from its k-point to the true top, and the gap of 1.2 eV is HSE06's by our DFT code. These values leave out spin–orbit coupling, which narrows the ground state's gap by 0.14 eV. The step from the perfect cell's highest filled level to the valence-band top is 0.19 eV, by two HSE06 runs in our DFT code on r²SCAN's structures: the perfect supercell at its one k-point, and the crystal's own cell on a k-mesh. Having only one k-point shifts that level, usually downwards through the exact exchange, and counting the step from it cancels that error.", "As the Fermi level rises through the gap, the defect's charge goes from +1 to 0, then −1, then −2, then −3. (+1/0) lies 0.53 eV above the valence-band top and 0.72 eV below the conduction-band bottom. (0/−1) lies 0.69 eV above the valence-band top and 0.56 eV below the conduction-band bottom. (−1/−2) lies 0.86 eV above the valence-band top and 0.39 eV below the conduction-band bottom. (−2/−3) lies 1.15 eV above the valence-band top and 0.10 eV below the conduction-band bottom.", "Counting from the valence-band top, the study from r²SCAN's energies, in the same gap, has (+1/0) at 0.53 eV; (0/−1) at 0.71 eV; (−1/−2) at 0.90 eV; (−2/−3) at 1.15 eV. Not all of that study's levels are settled.", "At a charge of +1, its 4 nearest Pt (at first 2.81 Å away) move about 0.05 Å inwards, and its 6 nearest Zr (at first 3.18 to 3.24 Å away) move by under 0.05 Å on average. At a charge of 0, with one unpaired electron and 62% of the atoms' spin on seven Zr, its 4 nearest Pt (at first 2.81 Å away) move about 0.05 Å inwards, and its 6 nearest Zr (at first 3.18 to 3.24 Å away) move about 0.05 Å inwards. At a charge of −1, with two unpaired electrons, its 4 nearest Pt (at first 2.81 Å away) move about 0.05 Å inwards, and its 6 nearest Zr (at first 3.18 to 3.24 Å away) move about 0.1 Å inwards. At a charge of −2, with three unpaired electrons, its 4 nearest Pt (at first 2.81 Å away) move by under 0.05 Å on average, and its 6 nearest Zr (at first 3.18 to 3.24 Å away) move about 0.1 Å inwards. At a charge of −3, with two unpaired electrons, its 4 nearest Pt (at first 2.81 Å away) move by under 0.05 Å on average, and its 6 nearest Zr (at first 3.18 to 3.24 Å away) move about 0.1 Å inwards.", "This method has missed carriers that trap themselves on low-spin Co in its oxides, so it may miss one on Pt here, and a level near a band edge may in truth be deeper. That near the conduction-band bottom, and at so high a charge, (−2/−3) may not lie in the gap at all, given the error of the correction for the cell's size.", "In r²SCAN another spin lay about as low at a charge of −1 and −2. The hybrid wasn't run with that spin, so such a charge may be more stable than it seems here.", "The charges 0 and −1 are stable by 0.09 eV at most, which is within this method's error, so they may not all be stable."]}, "run_times": {"this_property": ["Our DFT code, r²SCAN single point (12 atoms, 32 k-points): 12 s on 4 vCPUs (AMD EPYC).", "Our DFT code, HSE06 single point with band energies (12 atoms, 75 k-points, bands at 1 k-point): 83 s on 16 vCPUs (AMD EPYC).", "Our DFT code, r²SCAN single point with band energies (12 atoms, 75 k-points, bands at 4 k-points): 15 s on 4 vCPUs (AMD EPYC).", "Our DFT code, r²SCAN DFPT Γ-point phonons, permittivity and Born charges with their ground state (12 atoms, 5×5×5 k-mesh, further k-points of its own for the field's response): 84 s on 16 vCPUs (AMD EPYC).", "pydefect, finite-size charge corrections, 25 runs: 2 to 3 s each on 4 vCPUs (AMD EPYC), summing to 63 s.", "Our DFT code, HSE06 single point of the perfect supercell for the step to the valence-band top (60 atoms, 1 k-point): 43 s on 16 vCPUs (Intel Xeon).", "Our DFT code, HSE06 single point with band edges for the step to the valence-band top (12 atoms, 100 k-points): 56 s on 16 vCPUs (Intel Xeon).", "Its runs, timed or not, include those on the perfect crystal, and the semilocal search for the defect's structures."]}}